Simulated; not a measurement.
{"formula": "Fe2B", "space_group": "I4/mcm", "property": "relaxed structure and ground state", "method": {"name": "AM05", "program": "VASP 6.6.1", "in_general": "The crystal is relaxed with density functional theory in VASP, a plane-wave PAW code, using AM05, a GGA functional, with spin. DFT starts from a learned potential's guess (PET-MAD or PET-OMat) where that lies near the starting structure, and from the starting structure too where the guess goes far. A few collinear magnetic orders are tried wherever a moment survives, and the relaxation keeps the starting symmetry unless such an order lowers it. All this is at 0 K, for perfectly ordered crystals, without zero-point energy, spin–orbit coupling, a Hubbard U or long-range dispersion forces. VASP gives the energies, forces and stresses, and our own optimiser moves the atoms and the cell, with the stress corrected for the finite cutoff."}, "values": {"volume_Å3_per_atom": 8.55, "density_g_per_cm3": 7.93, "formation_energy_eV_per_atom": -0.375, "band_gap_eV": 0.0, "magnetic_order": "ferromagnetic", "net_spin_moment_μB_per_formula_unit": 3.17, "largest_atomic_spin_moment_μB": 1.61}, "structure": {"cell": {"a": 4.98, "c": 4.139}, "sites": [["Fe", "8h", 0.1651, 0.6651, 0], ["B", "4a", 0, 0, 0.25]], "relaxed_in": "AM05", "starting_structure": "a measured one from the Crystallography Open Database", "before_relaxation": {"space_group": "I4/mcm", "cell": {"a": 5.109, "c": 4.249}, "sites": [["Fe", "8h", 0.1661, 0.6661, 0], ["B", "4a", 0, 0, 0.25]]}}, "measured": ["Measured at an unlisted temperature: a = 5.109 Å and c = 4.249 Å (Anisotropy in single-crystal refractory compounds, Proceedings of an international symposium 1, 3, 1968; COD 1511153). The relaxed volume is 7.5% smaller. In the measured cell, the relaxed fractional coordinates put every atom within 0.01 Å of its measured place."], "notes_on_the_results": {"notes": ["Relaxed Fe₂B: space group I4/mcm, 6 atoms in the primitive cell, 8.55 Å³ per atom, 7.93 g/cm³", "Neighbours: Fe has 4 B at 2.13 Å and 11 Fe at 2.33 to 2.64 Å. B has 2 B at 2.07 Å and 8 Fe at 2.13 Å.", "Formation energy: −0.375 eV per atom, from hcp Fe (space group P6_3/mmc, antiferromagnetic in AM05, unlike the real metal; AM05 puts this form 46 meV per atom lower than bcc Fe) and α-rhombohedral B (space group R-3m).", "Magnetism: ferromagnetic, with a net moment of 3.17 μB per formula unit (μ₀M = 1.440 T). The moments within atomic spheres, whose radii are about 0.4 of each atom's shortest bond and so grow with it, are Fe 1.61, B −0.09 μB.", "This is the lowest state found from 16 collinear starts. On the structure relaxed from parallel spins, rougher runs with fewer k-points give the states these energies in meV per Fe, by the share of Fe–Fe pairs that are opposed: parallel, 0; none at 2.33 Å, half at 2.39 Å, 1/4 at 2.64 Å and none at 3.72 Å, +58; none at 2.33 Å, half at 2.39 Å, 1/4 at 2.64 Å and all at 3.72 Å (0.9 to 1.6 μB on Fe), +78; none at 2.33 Å, half at 2.39 Å, 3/4 at 2.64 Å and all at 3.72 Å (0.7 to 1.3 μB on Fe), +105; all at 2.33 Å, none at 2.39 Å, half at 2.64 Å and all at 3.72 Å (1.1 μB on Fe), +107. With each relaxed and with the full k-points, the best other state of short period (none at 2.33 Å, none at 2.39 Å and all at 3.72 Å) lies 61 meV per Fe higher. An order that turns over less often, as with two layers up and two down, or unevenly, as with one spin in four, lies closer to parallel spins, at +55 meV per Fe with the full k-points, but isn't counted as the best other state. The list leaves out further states, from +106 up.", "Band gap (AM05): none, so it is a metal. The density of states at the Fermi level, averaged over about 0.1 eV, is 0.84 per eV per atom. Its spin polarisation is 11%, in favour of the minority spin."]}, "run_times": {"this_calculation": ["VASP, AM05 single point, 18 runs: from 21 s (6 atoms, 8×8×8 k-mesh, light settings) to 23 min (12 atoms, 256 k-points, spin-polarised, light settings) on 16 vCPUs, summing to 60 min.", "VASP, AM05 single point, 2 runs (24 atoms, spin-polarised): 3.9 min (128 k-points, light settings) and 8.7 min (216 k-points) on 32 vCPUs (AMD EPYC).", "The learned potential PET-OMat, finite-difference Hessian to precondition DFT's relaxation, 6 runs: from 8 s (6 atoms) to 10 s (12 atoms) on 4 vCPUs (AMD EPYC), summing to 53 s.", "VASP, AM05 relaxation, 5 runs (spin-polarised): from 1.8 min (6 atoms, 7×7×7 k-mesh, 4 steps) to 14 min (12 atoms, 180 k-points, 8 steps) on 16 vCPUs (AMD EPYC), summing to 35 min.", "VASP, AM05 relaxation (24 atoms, 100 k-points, spin-polarised, 7 steps): 30 min on 32 vCPUs (AMD EPYC).", "VASP, AM05 single point with band energies (6 atoms, 864 k-points, bands at 216 k-points, spin-polarised): 2.4 min on 16 vCPUs (AMD EPYC).", "Together these used 49 vCPU-hours."]}}